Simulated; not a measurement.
{"formula": "PrAuSn", "space_group": "P6_3/mmc", "property": "surface energy and work function", "of": {"face": "(0 0 0 1)", "termination": "half a plane of Pr, with AuSn at 2.04 Å beneath it as cut"}, "method": {"name": "r²SCAN on a slab", "program": "our DFT code", "known_error": "In our r²SCAN tests, work functions were 0.2 eV too low on average and up to 0.7 (37 faces of 16 crystals), and five elements' mean surface energies within 21% of measurement; compounds' are untested."}, "notes": ["The surface stress is rough: in our test on one face of a metal, it went from 0.8 to 1.9 N/m with the mesh and the thickness.", "The cut leaves half of one plane on each side, and a face that ends in a whole plane can have very different values.", "The cut breaks 15.7 Pr–Au (3.40 Å) and 15.7 Pr–Sn (3.40 Å) bonds per nm², for the two new faces together.", "The slab is bare and stoichiometric. A learned potential (PET-OMat) chose its cut and starting positions, from which r²SCAN relaxed it, with its middle held. A reconstruction may have been missed, and no other thickness was tried.", "The values leave out spin–orbit coupling.", "The remaining notes are on the crystal's structure and ground state.", "A real form can lie above another if it is made at high pressure or temperature. DFT can also misrank two forms, as r²SCAN puts rutile above anatase, and hcp Co above bcc.", "Pr is calculated as trivalent, with its 4f electrons held in the core, so their moment and levels are left out. Its PAW file is pslibrary's, regenerated with an added f projector that was set by agreement with VASP.", "The ground state's values with spin–orbit coupling are our DFT code's without it, plus the changes that VASP finds in r²SCAN, since our DFT code can't add it with our PAW files that hold 4f electrons in the core."], "caution": "Some of these results are doubtful; see the notes after them.", "values": {"surface_energy_J_per_m2": null, "work_function_eV": 2.25, "tensile_surface_stress_averaged_over_directions_N_per_m": -0.1, "outer_atoms_move_out_from_slab_middle_A": {"Pr": -0.43}}, "structure": {"cell": {"a": 4.695, "c": 8.18}, "sites": [["Pr", "2a", 0, 0, 0], ["Au", "2c", "1/3", "2/3", 0.25], ["Sn", "2d", "1/3", "2/3", 0.75]], "relaxed_in": "r²SCAN", "starting_structure": "a calculated one from the Materials Project", "slab": {"atoms": 24, "thickness_A": 16.4, "surface_cell": {"a": 4.69, "b": 8.13, "gamma": 90.0}}}, "ground_state": {"method": "r²SCAN", "program": "our DFT code", "energy_above_hull_meV_per_atom": 53, "magnetic_order_without_4f_moments": "none"}, "notes_on_the_results": {"notes": ["Relaxed in a learned potential, the crystal would itself distort in this face's cell. That may have lowered the surface energy by up to 0.14 J/m², so it isn't given as a value. The slab's free planes may have distorted too, so its other values are less sure.", "The remaining notes are on the crystal's structure and ground state.", "The crystal lies 53 meV per atom above another structure of this formula, one built by analogy with a form of SmAuSn, in space group F-43m."]}, "run_times": {"this_property": ["The learned potential PET-OMat, first guess at the structure, which DFT may not use (6 atoms): 7 s on 4 vCPUs (Intel Xeon).", "The learned potential PET-OMat, screening and relaxations of candidate slabs, 3 runs (at most 112 atoms): from 37 s (1 face) to 5.1 min (13 faces) on 16 vCPUs (AMD EPYC), summing to 7.1 min.", "Our DFT code, r²SCAN relaxation in a fixed cell, 3 runs (cell with vacuum): from 34 s (24 atoms, 40 k-points, 6 steps) to 88 s (30 atoms, 32 k-points, 9 steps) on 16 vCPUs (AMD EPYC), summing to 2.6 min.", "Our DFT code, r²SCAN single point, 4 runs: from 18 s (12 atoms, 672 k-points) to 73 s (24 atoms, 84 k-points, cell with vacuum) on 16 vCPUs, summing to 3.1 min.", "Our DFT code, r²SCAN single point, 2 runs (6 atoms): 81 s (1,344 k-points) and 2.2 min (1,380 k-points) on 4 vCPUs (Intel Xeon).", "Together these used 3.7 vCPU-hours.", "These runs were for 3 cuts of its faces together."]}}